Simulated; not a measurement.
{"formula": "Y6Fe2Ga", "space_group": "Immm", "property": "relaxed structure and formation energy", "method": {"name": "r²SCAN", "program": "dft", "known_error": "On magnetic metals in our tests, it missed measured formation enthalpies by 0.08 eV per atom and volumes by 2% on average. Its competing phases and elements may have used any of our builds. Put on one zero, their energies agreed within 0.13 meV per atom in nine of ten, but about one magnetic run in fifty ended in another state."}, "notes": ["A learned potential took the relaxation's first steps, and DFT finished it. No distortion of lower symmetry was looked for, except any that an order of spins or orbitals brings, so the crystal may be unstable against one.", "The hull is built from a list of measured and predicted phases of these elements, in the same method. Most of those were relaxed by a learned potential and then loosely by DFT, which in a few left the potential's cell as it was.", "In our tests the cohesive energies of 22 transition metals missed by 0.4 eV per atom on average, and a compound carries its elements' errors in proportion.", "The states at the Fermi level are averaged over about 0.1 eV.", "A label such as Y1 counts that element's sites, in the structure's order.", "The formation energy is relative to hcp Y (ferromagnetic in r²SCAN, unlike the real metal; the moments lower that metal by about 40 meV per Y atom), ferromagnetic bcc Fe and α-Ga.", "Our list of phases has no other structure of this formula, so none was compared.", "r²SCAN puts the magnetic metals Cr, Fe and Co too low in energy beside many of their compounds, so one that has been made can seem unstable, most of all where that element is among its competing phases. In our tests, the formation energies of CoSb, Co₂P, Zr₂Co, HfCo₂, FeGe, FeSi and Cr₃Si lay about 0.1 to 0.2 eV per atom above measured ones, but those of Pt's alloys with Cr or Fe (CrPt₃, FePt, FePt₃ and Fe₃Pt) lay about as far below.", "r²SCAN can give a metal moments that are too large, or that the real one lacks, and can choose the wrong order."], "structure": {"cell": {"a": 9.533, "b": 9.635, "c": 9.996}, "sites": [["Y", "8l", 0, 0.2993, 0.2362], ["Y", "8m", 0.2031, 0, 0.1819], ["Y", "8n", 0.2762, 0.3179, 0], ["Fe", "4g", 0, 0.12, 0], ["Fe", "4i", 0, 0, 0.3906], ["Ga", "2b", 0, 0.5, 0.5], ["Ga", "2d", 0.5, 0, 0.5]], "relaxed_in": "r²SCAN", "before_relaxation": {"source": "a calculated one from the Alexandria database", "space_group": "Immm", "cell": {"a": 9.471, "b": 9.566, "c": 9.942}, "sites": [["Y", "8l", 0, 0.2954, 0.2308], ["Y", "8m", 0.2033, 0, 0.1847], ["Y", "8n", 0.2836, 0.3146, 0], ["Fe", "4g", 0, 0.1158, 0], ["Fe", "4i", 0, 0, 0.3914], ["Ga", "2b", 0, 0.5, 0.5], ["Ga", "2d", 0.5, 0, 0.5]]}}, "values": {"formation_energy_eV_per_atom": -0.12, "energy_above_hull_meV_per_atom": 67, "cohesive_energy_eV_per_atom": 4.22, "band_gap_eV": 0.0, "states_at_fermi_level_per_eV_per_atom": 0.7, "unenhanced_sommerfeld_coefficient_mJ_per_K2_per_mol_of_atoms": 1.64, "density_g_per_cm3": 5.17, "volume_Å3_per_atom": 25.5, "magnetic_order": "antiferromagnetic", "kind_of_order_is_decided_in_this_method": true, "net_moment_μB_per_formula_unit": 0.0, "dimensions_of_bonding": 3, "is_polar": false, "nearest_neighbours_Å": {"Fe–Fe": 2.19, "Y–Fe": 2.85, "Y–Ga": 3.05}, "neighbours": {"Y1": "2 Fe at 2.93 and 3.27 Å, 2 Ga at 3.05 and 3.27 Å and 8 Y (4 at 3.52, 2 at 3.54 and 2 at 3.57 Å)", "Y2": "3 Fe (1 at 2.85 and 2 at 2.90 Å), 1 Ga at 3.36 Å and 9 Y (4 at 3.52, 2 at 3.63 and 3 at 3.64 Å)", "Y3": "3 Fe (2 at 2.97 and 1 at 3.25 Å), 2 Ga at 3.16 and 3.73 Å and 9 Y at 3.51 to 3.64 Å", "Fe1 and Fe2": "1 Fe at 2.19 to 2.31 Å and 8 Y at 2.85 to 3.27 Å", "Ga1": "12 Y (4 at 3.27, 4 at 3.36 and 4 at 3.73 Å) [icosahedron]", "Ga2": "8 Y (4 at 3.05 and 4 at 3.16 Å) [cube]"}, "shortest_distances_of_other_pairs_Å": {"Fe–Ga": 3.66}, "lowest_mixture_of_other_formulas": [{"formula": "Y", "share_of_atoms": 0.442}, {"formula": "Y6Fe23", "space_group": "Fm-3m", "share_of_atoms": 0.28, "formation_energy_eV_per_atom": -0.017, "structure_is_from": "the Materials Project"}, {"formula": "Y3Ga2", "space_group": "I4/mcm", "share_of_atoms": 0.278, "formation_energy_eV_per_atom": -0.653, "structure_is_from": "the Materials Project"}], "energy_above_that_mixture_meV_per_atom": 67}, "notes_on_the_results": {"notes": ["The relaxed crystal is itself among the listed phases, one built by analogy with a form of Y₆Co₂Ga."]}, "run_times": {"relaxation_and_ground_state": ["The learned potential PET-OMat, first guess at the structure, which DFT may not use (18 atoms): 7 s on 4 vCPUs (AMD EPYC).", "r²SCAN single point, 2 runs (18 atoms): 21 s (96 k-points, light settings) and 33 s (3×3×3 k-mesh, spin-polarised) on 4 vCPUs (AMD EPYC).", "r²SCAN single point, 30 runs (spin-polarised): from 15 s (18 atoms, 96 k-points, light settings) to 3.2 min (72 atoms, 24 k-points, light settings) on 16 vCPUs, summing to 23 min.", "r²SCAN relaxation, 3 runs (spin-polarised): from 47 s (18 atoms, 96 k-points, 7 steps) to 80 s (36 atoms, 54 k-points, 5 steps) on 16 vCPUs (AMD EPYC), summing to 3.1 min.", "r²SCAN single point with band energies (36 atoms, 96 k-points, bands at 84 k-points, spin-polarised): 2.5 min on 16 vCPUs (AMD EPYC).", "Together these used 7.8 vCPU-hours."]}}